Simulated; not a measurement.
{"formula": "K5SbO4F2", "space_group": "Amm2", "property": "Bader charges", "method": {"name": "r²SCAN, with Bader's analysis of the density", "program": "our DFT code", "known_error": "In our tests on over 100 crystals, our DFT code's and VASP's mean charges of an element differed by 0.01 e in the median, and by about 0.3 e at most, in perchlorates, where our DFT code's match a calculation with all the electrons."}, "notes": ["A Bader charge is not an oxidation state: in a salt it's usually smaller, and in an alloy it also counts how the atoms share the space.", "Our own script averages the atoms' charges, and gives any maximum of the density on a bond between two like atoms of a non-metal or metalloid to those atoms.", "The values leave out spin–orbit coupling.", "The remaining notes are on the crystal's structure and ground state.", "The gap in r²SCAN is typically 20 to 30% too narrow, by our tests."], "structure": {"cell": {"a": 7.67, "b": 10.046, "c": 6.266}, "sites": [["K", "2a", 0, 0, 0], ["K", "8f", 0.2565, 0.186, 0.4917], ["Sb", "2b", 0.5, 0, 0.0019], ["O", "4c", 0.3016, 0, 0.1798], ["O", "4e", 0.5, 0.1511, 0.8222], ["F", "4d", 0, 0.207, 0.7585]], "relaxed_in": "r²SCAN", "starting_structure": "a calculated one from the Alexandria database"}, "values": {"mean_charges_e": {"K": 0.86, "Sb": 2.74, "O": -1.32, "F": -0.88}, "mean_basin_volumes_Å3": {"K": 20.3, "Sb": 13.9, "O": 20.2, "F": 18.7}}, "ground_state": {"method": "r²SCAN", "program": "our DFT code", "energy_above_hull_meV_per_atom": 30, "magnetic_order": "none"}, "notes_on_the_results": {"notes": ["The basins leave out 3% of the cell, where the density is under 0.001 electrons per bohr³."]}, "run_times": {"this_property": ["Our DFT code, r²SCAN single point with Bader charges (12 atoms, 160 k-points): 19 s on 4 vCPUs (Intel Xeon)."]}}